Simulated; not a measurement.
{"what": "the N 1s XPS line, atom by atom", "series": ["the N 1s line in this stack, by the atom's bonds and depth, with typical atoms of the commonest and the most unlike bondings", "the N 1s line of N in each bonding at an interface, from that of the amorphous Si₂N₂O there, by the stack"], "stack": "Si₂N₂O on Si(001)", "model": "The clean cell has 244 atoms and is 11.5 × 11.5 Å in the plane. It repeats 18 Å of Si and 10 Å of amorphous Si₂N₂O, with no vacuum. In the plane the Si has r²SCAN's lattice constant (a = 5.444 Å). The film is one small, fully bonded network of about 2.9 g/cm³, which stands in for the glass. The channel's atoms with one, two and three bonds to O or N number 2, 6 and 1 at interface 1, and 2, 6 and 1 at interface 2. The cell is one of 48 networks that were annealed by switching bonds under a model of springs, with eight H atoms on chosen sorts of site. The learned potential PET-MAD relaxed the lowest, and r²SCAN chose among eight for a low energy, a clean gap, a small field in the channel and a usual density. The first choice broke bonds as it aged, and this is a later one. The cell was aged until 47 anneals and pushes with PET-MAD proposed nothing that r²SCAN put 0.01 eV lower. r²SCAN then relaxed its atoms and its period. A real interface has many local structures, and this is only one.", "method": "XPS binding energies by ΔSCF in VASP 6.6.1, with plane waves to 420 eV and PAW potentials, in the screened hybrid HSE06, the meta-GGA r²SCAN and the GGA PBEsol, each self-consistent. A binding energy is the total energy with one core electron taken from one atom, less the ground state's, with the atoms held. The valence electrons relax about the hole. The hole is spherical and has no spin, and the other core electrons are frozen, so there are no multiplets, spin–orbit splittings, satellites or widths. The structures were relaxed beforehand in our DFT code's HSE06. The runs have the one k-point (¼, ¼, ¼). The electron leaves the cell, and the hole's periodic images are removed by this study's own solution of Komsa and Pasquarello's model, with the layers' calculated optical permittivities. That leaves a lone hole at its nearest interface, with the thick layer on each side going on for ever, and with any layer of under 8.5 Å between them as it is. No layer has free carriers. The PAW files are H, N, O and Si_GW. VASP's warning from BRMIX comes once, as a charged cell's run starts from neutral atoms' densities, and is harmless there. Where mixing didn't settle, a run went on by direct minimisation, and any error from FEXCP is that first try's.", "known_errors": "Against measurements, this study's HSE06 values (r²SCAN's at metals) were off on average by 0.32 eV (28.4%) in 55 shifts of atoms at interfaces or defects (with the right sign in 50 of the 51 of 0.3 eV or more), 0.33 eV (12.1%) in 16 shifts between layers (with the right sign in 16 of the 16 of 0.3 eV or more) and 0.42 eV (42% of a typical shift of 1 eV) in 38 lines counted from another element's or from a metal's Fermi level. Our marks are 25% with nine right signs in ten for each of the first two groups, and 0.5 eV for the third. By those, the first misses. Without GeO₂'s values, whose miss led us to change Ge's PAW file, the first group was 0.29 eV (26.6%) off, and the first misses. 49 more measured values have no calculated one. A measured peak's assignment to a bonding is itself often inferred, and some were measured on another shell, as Ga's and Ge's 3d. As a test of the frozen core, HSE06's shifts between gas molecules were set against all-electron ΔSCF in PySCF: N 1s was, on average over 5 shifts, 0.07 eV (2%) off. In r²SCAN, a cell of twice the area moved six shifts in three clean stacks by up to 0.04 eV (4% of a shift of 1 eV), and a 4 × 4 mesh of k-points by up to 0.01. A shift between two layers includes this model's interface dipole. Its error can only be judged from the band offsets, which have the functional's own error too.", "conventions": "A shift is positive where the binding energy is higher, and counts from a layer's mean line in the clean stack: N 1s from that of the amorphous Si₂N₂O. A mean line is that of the layer's regular inner atoms, with their mean initial state and the mean screening of up to three of them. A shift's initial-state part is that of the core's Kohn–Sham level in the ground state, and its final-state part is the rest, which comes from how the hole is screened. Each binding energy is calculated as a difference from the same line in a gas, and put on an absolute scale by the measured N 1s at 405.56 eV in NH₃ (as given in Huang, J. Chem. Theory Comput., 20, 7990, 2024). A shift uses no measured value. The valence edge of Si is its bulk's, at the layer's middle in the clean stack, in each functional's own bands, and a crystal's includes spin–orbit coupling. Its distance from this cell's last filled level is our DFT code's, with r²SCAN's for PBEsol. A measurement from the Fermi level is higher by that level's height over the edge. An IAO charge is an atom's charge in our DFT code's intrinsic atomic orbitals, in HSE06, without the hole. Atoms keep their numbers in the clean stack. A depth counts from the plane that divides two layers, which an interface's own atoms can lie on either side of. Both interfaces are Si(001) under Si₂N₂O.", "mean_lines": [{"line": "N 1s", "layer": "amorphous Si₂N₂O", "inner_atoms": 17, "of_which_a_hole_counts_in_the_mean": 3, "shift_eV": "the zero", "N 1s binding energy from the valence edge of Si, eV": {"HSE06": 397.24, "r²SCAN": 397.48, "PBEsol": 397.77}, "standard_deviation_of_their_initial_state_shifts_in_PBEsol_eV": 0.35, "slope_of_the_layer's_initial_state_shifts_along_z_in_PBEsol_eV_per_nm": 0.22, "part of the line that is screening by the other layers, in the continuum model, eV": -0.17}], "atoms_with_a_hole": [{"atom": "N157", "place": "0.1 Å into the Si from interface 1", "bonds_angstrom": {"Si216": 1.767, "Si109": 1.805, "Si110": 1.833}, "bond_angles_degrees": [113, 121, 125], "iao_charge": -1.05, "N 1s shift, eV": {"HSE06": -0.06, "r²SCAN": -0.08, "PBEsol": -0.09}, "parts_of_PBEsol's_shift_eV": {"initial_state": 0.74, "final_state": -0.83}}, {"atom": "N173", "place": "0.9 Å into the amorphous Si₂N₂O from interface 1", "bonds_angstrom": {"H174": 1.014, "Si118": 1.73, "Si207": 1.737}, "bond_angles_degrees": [107, 113, 116], "iao_charge": -1.02, "N 1s shift, eV": {"HSE06": -0.34, "r²SCAN": -0.33, "PBEsol": -0.34}, "parts_of_PBEsol's_shift_eV": {"initial_state": -0.17, "final_state": -0.17}}, {"atom": "N140", "place": "3.7 Å into the amorphous Si₂N₂O from interface 1", "bonds_angstrom": {"Si185": 1.678, "Si191": 1.717, "Si211": 1.719}, "bond_angles_degrees": [86, 91, 127], "iao_charge": -1.16, "N 1s shift, eV": {"HSE06": -0.6, "r²SCAN": -0.62, "PBEsol": -0.55}, "parts_of_PBEsol's_shift_eV": {"initial_state": -0.59, "final_state": 0.04}}, {"atom": "N169", "place": "4.6 Å into the amorphous Si₂N₂O from interface 1", "bonds_angstrom": {"H170": 1.019, "Si183": 1.743, "Si206": 1.745}, "bond_angles_degrees": [104, 107, 148], "iao_charge": -1.03, "N 1s shift, eV": {"HSE06": 0.6, "r²SCAN": 0.62, "PBEsol": 0.56}, "parts_of_PBEsol's_shift_eV": {"initial_state": 0.26, "final_state": 0.3}}, {"atom": "N125", "place": "4.6 Å into the amorphous Si₂N₂O from interface 2", "bonds_angstrom": {"Si204": 1.674, "Si212": 1.739, "Si206": 1.805}, "bond_angles_degrees": [112, 118, 129], "iao_charge": -1.12, "N 1s shift, eV": {"HSE06": 0.39, "r²SCAN": 0.38, "PBEsol": 0.37}, "parts_of_PBEsol's_shift_eV": {"initial_state": 0.28, "final_state": 0.09}}, {"atom": "N127", "place": "3.2 Å into the amorphous Si₂N₂O from interface 2", "bonds_angstrom": {"Si181": 1.719, "Si197": 1.761, "Si200": 1.772}, "bond_angles_degrees": [111, 113, 123], "iao_charge": -1.1, "N 1s shift, eV": {"HSE06": 0.0, "r²SCAN": -0.03, "PBEsol": -0.02}, "parts_of_PBEsol's_shift_eV": {"initial_state": 0.12, "final_state": -0.14}}, {"atom": "N135", "place": "0.4 Å into the Si from interface 2", "bonds_angstrom": {"Si6": 1.733, "Si1": 1.763, "Si218": 1.779}, "bond_angles_degrees": [110, 121, 129], "iao_charge": -1.08, "N 1s shift, eV": {"HSE06": -0.51, "r²SCAN": -0.54, "PBEsol": -0.51}, "parts_of_PBEsol's_shift_eV": {"initial_state": 0.21, "final_state": -0.72}}], "agreement_of_the_functionals_on_those_shifts": {"margin": 0.1, "all methods": {"on_each_atom's_sign": {"agree": 5, "disagree": 0, "too_close_to_tell": 2}, "on_each_pair's_order": {"agree": 19, "disagree": 0, "too_close_to_tell": 2}}, "r²SCAN against HSE06": {"on_each_atom's_sign": {"agree": 5, "disagree": 0, "too_close_to_tell": 2}, "on_each_pair's_order": {"agree": 19, "disagree": 0, "too_close_to_tell": 2}, "mean_difference": -0.0114, "mean_absolute_difference_as_percent_of_the_mean_size": 5.6, "mean_absolute_difference_in_changes_between_atoms_as_percent_of_their_mean_size": 4.2}, "PBEsol against HSE06": {"on_each_atom's_sign": {"agree": 5, "disagree": 0, "too_close_to_tell": 2}, "on_each_pair's_order": {"agree": 19, "disagree": 0, "too_close_to_tell": 2}, "mean_difference": -0.00857, "mean_absolute_difference_as_percent_of_the_mean_size": 6.4, "mean_absolute_difference_in_changes_between_atoms_as_percent_of_their_mean_size": 6.1}}, "PBEsol's initial-state shifts of all the N atoms, with no hole": [{"layer": "amorphous Si₂N₂O", "bonded_to": "two Si and one H", "atoms": 4, "mean_eV": -0.02, "range_eV": [-0.17, 0.26]}, {"layer": "amorphous Si₂N₂O", "bonded_to": "three Si", "atoms": 46, "mean_eV": 0.12, "range_eV": [-0.76, 0.79]}], "median minutes for one hole on 32 CPUs, with each functional starting from the last one's orbitals": {"PBEsol": 2.7, "r²SCAN": 3.6, "HSE06": 17.1}, "run_times": ["single points of the ground state in VASP, in PBEsol, then r²SCAN, then HSE06 (244 atoms): 2,031 s on 32 vCPUs (AMD EPYC).", "single points with a core hole in VASP, in PBEsol, then r²SCAN, then HSE06, 7 runs (244 atoms): 1,027 to 1,942 s each on 32 vCPUs (AMD EPYC, Intel Xeon)."]}